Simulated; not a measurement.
{"formula": "Pr3Si6N11", "space_group": "P4bm", "property": "Raman spectrum", "method": {"name": "harmonic modes at Γ, from force constants, Born charges and Raman tensors by perturbation theory in r²SCAN, with Placzek's formula for a powder's areas at 532 nm and 300 K, off resonance", "program": "Our DFT code, with our own scripts for the modes, their symmetries and their areas", "known_error": "In our tests on 40 insulators, half of 110 measured Raman lines were met within 1.4%, and nine in ten within 7%; the line of largest area was the one that is measured strongest in 8 of 10 crystals (whose spectra we took from memory), and no efficiency was set against a measured one."}, "notes": ["Strongest means of largest area. Widths aren't calculated, and a narrow line may stand taller.", "Only a few kinds of bond are examined in naming a mode's motion, so it may also stretch others.", "Our tests of these vibrations against measurement had no crystal with a partly filled 4f shell in the core.", "Stability away from Γ wasn't calculated.", "The remaining notes are on the crystal's structure and ground state.", "Pr is calculated as trivalent, with its 4f electrons held in the core, so their moment and levels are left out. Its PAW file is pslibrary's, regenerated with an added f projector that was set by agreement with VASP.", "The gap in r²SCAN is usually too narrow, but the 4f levels that are left out, above all Pr's and Tb's, can really lie inside a wide gap, and make the real one narrower still."], "caution": "Some of these results are doubtful; see the notes after them.", "structure": {"cell": {"a": 10.131, "c": 4.861}, "sites": [["Pr", "2a", 0, 0, 0], ["Pr", "4c", 0.1817, 0.6817, 0.0173], ["Si", "4c", 0.383, 0.883, 0.0502], ["Si", "8d", 0.0788, 0.2093, 0.5404], ["N", "2b", 0.5, 0, 0.0774], ["N", "4c", 0.3464, 0.8464, 0.7046], ["N", "8d", 0.0754, 0.2312, 0.188], ["N", "8d", 0.0797, 0.8211, 0.6489]], "relaxed_in": "r²SCAN", "starting_structure": "a measured one from the Crystallography Open Database"}, "values": {"lines_allowed_by_symmetry": 74, "strongest_line_cm-1": 183, "strongest_line_percent_of_area": 17, "strongest_line_efficiency_1e-9_per_cm_per_sr": 84, "total_efficiency_1e-9_per_cm_per_sr": 490, "lines": [{"frequency_cm-1": 81, "symmetry": "E", "area_percent_of_strongest": 9, "kinetic_energy_and_motion": "Pr 90%"}, {"frequency_cm-1": 89, "symmetry": "B2", "area_percent_of_strongest": 30, "kinetic_energy_and_motion": "Pr 95%"}, {"frequency_cm-1": 108, "symmetry": "A1", "area_percent_of_strongest": 3, "kinetic_energy_and_motion": "Pr 92%"}, {"frequency_cm-1": 111, "symmetry": "B1", "area_percent_of_strongest": 7, "kinetic_energy_and_motion": "Pr 86%"}, {"frequency_cm-1": 117, "symmetry": "E", "area_percent_of_strongest": 12, "kinetic_energy_and_motion": "Pr 90%"}, {"frequency_cm-1": 147, "symmetry": "A1", "area_percent_of_strongest": 24, "kinetic_energy_and_motion": "Pr 90%"}, {"frequency_cm-1": 158, "symmetry": "E", "area_percent_of_strongest": 4, "kinetic_energy_and_motion": "Pr 91%"}, {"frequency_cm-1": 166, "symmetry": "E", "area_percent_of_strongest": 4, "kinetic_energy_and_motion": "Pr 67%, N 18%, Si 15%"}, {"frequency_cm-1": 183, "symmetry": "B2", "area_percent_of_strongest": "<1", "kinetic_energy_and_motion": "Pr 96%"}, {"frequency_cm-1": 183, "symmetry": "A1", "area_percent_of_strongest": 100, "kinetic_energy_and_motion": "Pr 46%, Si 29%, N 25%"}, {"frequency_cm-1": 198, "symmetry": "B1", "area_percent_of_strongest": 4, "kinetic_energy_and_motion": "N 80%"}, {"frequency_cm-1": 199, "symmetry": "E", "area_percent_of_strongest": 4, "kinetic_energy_and_motion": "Pr 52%, N 24%, Si 24%"}, {"frequency_cm-1": 203, "symmetry": "E", "area_percent_of_strongest": 9, "kinetic_energy_and_motion": "N 38%, Si 36%, Pr 26%"}, {"frequency_cm-1": 214, "symmetry": "B2", "area_percent_of_strongest": "<1", "kinetic_energy_and_motion": "Si 49%, N 49%"}, {"frequency_cm-1": 218, "symmetry": "A1", "area_percent_of_strongest": 76, "kinetic_energy_and_motion": "N 58%, Si 34%"}, {"frequency_cm-1": 238, "symmetry": "B1", "area_percent_of_strongest": 8, "kinetic_energy_and_motion": "N 55%, Si 40%"}, {"frequency_cm-1": 247, "symmetry": "E", "area_percent_of_strongest": "<1", "kinetic_energy_and_motion": "N 52%, Si 37%"}, {"frequency_cm-1": 261, "symmetry": "B2", "area_percent_of_strongest": "<1", "kinetic_energy_and_motion": "N 84%"}, {"frequency_cm-1": 273, "symmetry": "E", "area_percent_of_strongest": 8, "kinetic_energy_and_motion": "N 73%, Si 21%"}, {"frequency_cm-1": 286, "symmetry": "A1", "area_percent_of_strongest": 24, "kinetic_energy_and_motion": "N 79%, Si 18%"}, {"frequency_cm-1": 291, "symmetry": "B2", "area_percent_of_strongest": "<1", "kinetic_energy_and_motion": "N 83%, Si 17%"}, {"frequency_cm-1": 295, "symmetry": "B1", "area_percent_of_strongest": 6, "kinetic_energy_and_motion": "N 67%, Si 33%"}, {"frequency_cm-1": 305, "symmetry": "E", "area_percent_of_strongest": 19, "kinetic_energy_and_motion": "N 67%, Si 32%"}, {"frequency_cm-1": 317, "symmetry": "E", "area_percent_of_strongest": "<1", "kinetic_energy_and_motion": "N 59%, Si 40%"}, {"frequency_cm-1": 354, "symmetry": "B2", "area_percent_of_strongest": "<1", "kinetic_energy_and_motion": "N 61%, Si 37%"}, {"frequency_cm-1": 365, "symmetry": "E", "area_percent_of_strongest": 14, "kinetic_energy_and_motion": "N 59%, Si 39%"}, {"frequency_cm-1": 402, "symmetry": "B2", "area_percent_of_strongest": 2, "kinetic_energy_and_motion": "N 71%, Si 29%"}, {"frequency_cm-1": 404, "symmetry": "E", "area_percent_of_strongest": 4, "kinetic_energy_and_motion": "N 87%"}, {"frequency_cm-1": 410, "symmetry": "A1", "area_percent_of_strongest": 24, "kinetic_energy_and_motion": "N 91%"}, {"frequency_cm-1": 421, "symmetry": "B1", "area_percent_of_strongest": 12, "kinetic_energy_and_motion": "N 52%, Si 48%"}, {"frequency_cm-1": 424, "symmetry": "E", "area_percent_of_strongest": 1, "kinetic_energy_and_motion": "N 70%, Si 29%"}, {"frequency_cm-1": 438, "symmetry": "B1", "area_percent_of_strongest": "<1", "kinetic_energy_and_motion": "Si 83%, N 16%"}, {"frequency_cm-1": 446, "symmetry": "E", "area_percent_of_strongest": 3, "kinetic_energy_and_motion": "N 61%, Si 38%"}, {"frequency_cm-1": 450, "symmetry": "A1", "area_percent_of_strongest": 5, "kinetic_energy_and_motion": "N 69%, Si 30%"}, {"frequency_cm-1": 473, "symmetry": "A1", "area_percent_of_strongest": 5, "kinetic_energy_and_motion": "N 59%, Si 40%"}, {"frequency_cm-1": 476, "symmetry": "E", "area_percent_of_strongest": 1, "kinetic_energy_and_motion": "Si 50%, N 49%"}, {"frequency_cm-1": 491, "symmetry": "B2", "area_percent_of_strongest": 3, "kinetic_energy_and_motion": "N 91%"}, {"frequency_cm-1": 493, "symmetry": "E", "area_percent_of_strongest": 16, "kinetic_energy_and_motion": "N 64%, Si 35%"}, {"frequency_cm-1": 496, "symmetry": "B1", "area_percent_of_strongest": 2, "kinetic_energy_and_motion": "N 94%"}, {"frequency_cm-1": 511, "symmetry": "B2", "area_percent_of_strongest": 1, "kinetic_energy_and_motion": "N 55%, Si 45%"}, {"frequency_cm-1": 521, "symmetry": "E", "area_percent_of_strongest": 4, "kinetic_energy_and_motion": "N 55%, Si 44%"}, {"frequency_cm-1": 546, "symmetry": "A1", "area_percent_of_strongest": 4, "kinetic_energy_and_motion": "N 51%, Si 48%"}, {"frequency_cm-1": 552, "symmetry": "E", "area_percent_of_strongest": 11, "kinetic_energy_and_motion": "N 75%, Si 25%"}, {"frequency_cm-1": 556, "symmetry": "B2", "area_percent_of_strongest": 1, "kinetic_energy_and_motion": "Si 63%, N 37%"}, {"frequency_cm-1": 570, "symmetry": "A1", "area_percent_of_strongest": 1, "kinetic_energy_and_motion": "N 75%, Si 25%"}, {"frequency_cm-1": 575, "symmetry": "E", "area_percent_of_strongest": "<1", "kinetic_energy_and_motion": "Si 59%, N 40%"}, {"frequency_cm-1": 629, "symmetry": "E", "area_percent_of_strongest": 6, "kinetic_energy_and_motion": "Si 54%, N 46%"}, {"frequency_cm-1": 646, "symmetry": "A1", "area_percent_of_strongest": 11, "kinetic_energy_and_motion": "Si 50%, N 50%"}, {"frequency_cm-1": 648, "symmetry": "B2", "area_percent_of_strongest": 27, "kinetic_energy_and_motion": "Si 76%, N 23%"}, {"frequency_cm-1": 652, "symmetry": "B1", "area_percent_of_strongest": 2, "kinetic_energy_and_motion": "Si 72%, N 28%; stretches Si–N"}, {"frequency_cm-1": 654, "symmetry": "E", "area_percent_of_strongest": 2, "kinetic_energy_and_motion": "N 51%, Si 49%"}, {"frequency_cm-1": 679, "symmetry": "A1", "area_percent_of_strongest": 7, "kinetic_energy_and_motion": "Si 81%, N 18%"}, {"frequency_cm-1": 694, "symmetry": "B1", "area_percent_of_strongest": 1, "kinetic_energy_and_motion": "N 55%, Si 45%; stretches Si–N"}, {"frequency_cm-1": 711, "symmetry": "E", "area_percent_of_strongest": "<1", "kinetic_energy_and_motion": "Si 53%, N 47%; stretches Si–N"}, {"frequency_cm-1": 714, "symmetry": "E", "area_percent_of_strongest": "<1", "kinetic_energy_and_motion": "N 50%, Si 50%; stretches Si–N"}, {"frequency_cm-1": 715, "symmetry": "B2", "area_percent_of_strongest": 17, "kinetic_energy_and_motion": "Si 60%, N 40%; stretches Si–N"}, {"frequency_cm-1": 755, "symmetry": "B2", "area_percent_of_strongest": "<1", "kinetic_energy_and_motion": "N 52%, Si 48%; stretches Si–N"}, {"frequency_cm-1": 760, "symmetry": "A1", "area_percent_of_strongest": 7, "kinetic_energy_and_motion": "Si 50%, N 50%; stretches Si–N"}, {"frequency_cm-1": 828, "symmetry": "B1", "area_percent_of_strongest": "<1", "kinetic_energy_and_motion": "N 72%, Si 28%; stretches Si–N"}, {"frequency_cm-1": 842, "symmetry": "E", "area_percent_of_strongest": "<1", "kinetic_energy_and_motion": "N 77%, Si 23%; stretches Si–N"}, {"frequency_cm-1": 852, "symmetry": "A1", "area_percent_of_strongest": "<1", "kinetic_energy_and_motion": "N 82%, Si 18%; stretches Si–N"}, {"frequency_cm-1": 860, "symmetry": "B2", "area_percent_of_strongest": 1, "kinetic_energy_and_motion": "N 82%, Si 18%; stretches Si–N"}, {"frequency_cm-1": 861, "symmetry": "E", "area_percent_of_strongest": "<1", "kinetic_energy_and_motion": "N 83%, Si 17%; stretches Si–N"}, {"frequency_cm-1": 920, "symmetry": "B1", "area_percent_of_strongest": 7, "kinetic_energy_and_motion": "N 83%, Si 17%; stretches Si–N"}, {"frequency_cm-1": 927, "symmetry": "E", "area_percent_of_strongest": "<1", "kinetic_energy_and_motion": "N 82%, Si 18%; stretches Si–N"}, {"frequency_cm-1": 937, "symmetry": "E", "area_percent_of_strongest": "<1", "kinetic_energy_and_motion": "N 86%; stretches Si–N"}, {"frequency_cm-1": 945, "symmetry": "A1", "area_percent_of_strongest": "<1", "kinetic_energy_and_motion": "N 82%, Si 18%; stretches Si–N"}, {"frequency_cm-1": 958, "symmetry": "B2", "area_percent_of_strongest": "<1", "kinetic_energy_and_motion": "N 85%, Si 15%; stretches Si–N"}, {"frequency_cm-1": 978, "symmetry": "A1", "area_percent_of_strongest": 10, "kinetic_energy_and_motion": "N 82%, Si 18%; stretches Si–N"}, {"frequency_cm-1": 995, "symmetry": "E", "area_percent_of_strongest": "<1", "kinetic_energy_and_motion": "N 86%; stretches Si–N"}, {"frequency_cm-1": 1004, "symmetry": "B1", "area_percent_of_strongest": 3, "kinetic_energy_and_motion": "N 91%; stretches Si–N"}, {"frequency_cm-1": 1016, "symmetry": "E", "area_percent_of_strongest": "<1", "kinetic_energy_and_motion": "N 82%, Si 18%; stretches Si–N"}, {"frequency_cm-1": 1047, "symmetry": "B2", "area_percent_of_strongest": "<1", "kinetic_energy_and_motion": "N 82%, Si 17%; stretches Si–N"}, {"frequency_cm-1": 1162, "symmetry": "E", "area_percent_of_strongest": "<1", "kinetic_energy_and_motion": "N 83%, Si 17%; stretches Si–N"}], "optical_modes_by_where_symmetry_allows_them": {"Raman": "12B1 + 16B2", "Raman and infrared": "16A1 + 30E", "neither Raman nor infrared": "13A2"}, "mean_electronic_permittivity": 5.11}, "ground_state": {"method": "r²SCAN", "program": "our DFT code", "energy_above_hull_meV_per_atom": 0, "magnetic_order_without_4f_moments": "none"}, "notes_on_the_results": {"notes": ["The line at 218 cm⁻¹ is 76% as strong as the strongest, so the calculation's error could make them change places.", "In the vibration at 183 cm⁻¹, with the largest move of an atom taken as 0.1 Å, the first-order changes of length include −0.01 to +0.02 Å for Si–N (1.68 to 1.77 Å long, and changing most at 1.76) and −0.07 to +0.03 Å for Pr–N (2.50 to 2.87 Å long, and changing most at 2.62).", "For the three strongest lines, the sites with at least 15% of the kinetic energy are: Pr1 (38%) and Si1 (19%) in the A1 line at 183 cm⁻¹; Si2 (33%), N2 (27%) and N1 (17%) in the A1 line at 218 cm⁻¹; Pr2 (95%) in the B2 line at 89 cm⁻¹. An element's sites are numbered in the structure's order.", "Polar modes are given at their transverse frequencies, with only the Raman area that is scattered within about 15 cm⁻¹ of those. Their longitudinal and oblique waves scatter at other frequencies, up to 1181 cm⁻¹, and are left out of the lines, the total and the shares."]}, "run_times": {"this_property": ["Our DFT code, r²SCAN DFPT Γ-point phonons, permittivity and Born charges with their ground state (40 atoms, 24 k-points, 96-point k-mesh for the field's response in a reduced basis): 23 min on 16 vCPUs (Intel Xeon).", "Our DFT code, r²SCAN DFPT Raman tensors and χ⁽²⁾ with their ground state (40 atoms, 16 k-points, 96-point k-mesh for the field's response in a reduced basis): 36 min on 16 vCPUs (Intel Xeon).", "Together these used 16 vCPU-hours."]}}